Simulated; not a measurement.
{"formula": "NaBaPaO4", "space_group": "Imma", "property": "spin–orbit splittings at the band edges", "method": {"name": "r²SCAN with spin–orbit coupling", "program": "dft", "known_error": "In our tests on 11 semiconductors with no atom heavier than tellurium, r²SCAN's split-off energies were typically 5% under the measured ones (in Carrier and Wei, arXiv:cond-mat/0403409), while its gaps are usually too narrow, and its spin splittings have had only one test against measurement (Sakano et al., arXiv:1205.3005)."}, "notes": ["The bands, and so the gap, were made self-consistent with spin–orbit coupling, with no atom moved.", "The crystal has an inversion, which with time reversal keeps every level twofold, so no band's spins are split.", "Coordinates of k are in the reciprocal axes of the conventional cell.", "The remaining notes are on the crystal's structure and ground state.", "Few compounds of Pa have been made, so a missing competing phase is likelier than usual.", "Where empty 5f levels set the gap, that in r²SCAN can be far narrower than a hybrid functional's, and we haven't tested it against measurement.", "With spin–orbit coupling a gap in r²SCAN is usually too narrow, so it needn't be nearer the real one than the gap without."], "values": {"r²SCAN_gap_without_the_coupling_eV": 3.65, "r²SCAN_gap_with_the_coupling_eV": 3.48, "valence_top_at": "near k = (0.54, 0.04, 0)", "conduction_bottom_at": "zone-boundary point k = (0, 0, 1)", "valence_spin_splitting_meV": 0, "valence_spin_splitting_coefficient_α_eV_Å": 0, "conduction_spin_splitting_meV": 0, "conduction_spin_splitting_coefficient_α_eV_Å": 0}, "structure": {"cell": {"a": 7.211, "b": 7.239, "c": 9.854}, "sites": [["Na", "4c", 0.25, 0.25, 0.25], ["Ba", "4e", 0, 0.25, 0.639], ["Pa", "4a", 0, 0, 0], ["O", "8h", 0, 0.0254, 0.2075], ["O", "8i", 0.1921, 0.25, 0.9927]], "relaxed_in": "r²SCAN", "starting_structure": "a calculated one from the Alexandria database"}, "ground_state": {"method": "r²SCAN", "program": "dft", "energy_above_hull_meV_per_atom": 70, "magnetic_order": "none"}, "notes_on_the_results": {"notes": ["Without the coupling, neither edge is a threefold level that lies clear of the other bands, so no split-off energy is given."]}, "run_times": {"this_property": ["r²SCAN+SOC single point with band energies (14 atoms, 48 k-points, with a search for the band edges over many further k-points): 25 s on 16 vCPUs (Intel Xeon)."]}}